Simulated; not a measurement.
{"formula": "La3FeO7", "space_group": "Cmcm", "property": "relaxed structure and formation energy", "method": {"name": "r²SCAN+U (U = 2.5 eV on Fe)", "program": "dft", "known_error": "On oxides and halides with a U in our tests, it missed measured formation enthalpies by 0.03 eV per atom and volumes by 1% on average. Its competing phases and elements may have used any of our builds. Put on one zero, their energies agreed within 0.13 meV per atom in nine of ten, but about one magnetic run in fifty ended in another state."}, "notes": ["A learned potential took the relaxation's first steps, and DFT finished it. No distortion of lower symmetry was looked for, except any that an order of spins or orbitals brings, so the crystal may be unstable against one.", "The hull is built from a list of measured and predicted phases of these elements, in the same method. Most of those were relaxed by a learned potential and then loosely by DFT, which in a few left the potential's cell as it was.", "The energies of the metals with a U, and of O₂, F₂ and Cl₂, each have a shift that is fitted to measured formation enthalpies.", "The states at the Fermi level are averaged over about 0.1 eV.", "A label such as La1 counts that element's sites, in the structure's order.", "The formation energy is relative to double hcp La, Fe's fitted energy and O₂'s fitted energy.", "Our list of phases has no other structure of this formula, so none was compared.", "r²SCAN+U can choose the wrong magnetic order, or give one to a crystal that really has none."], "caution": "Some of these results are doubtful; see the notes after them.", "structure": {"cell": {"a": 11.216, "b": 7.284, "c": 7.57}, "sites": [["La", "4a", 0, 0, 0], ["La", "8g", 0.2144, 0.3305, 0.25], ["Fe", "4b", 0, 0.5, 0], ["O", "4c", 0, 0.4233, 0.25], ["O", "8g", 0.1303, 0.0363, 0.25], ["O", "16h", 0.1192, 0.3244, 0.5403]], "relaxed_in": "r²SCAN+U (U = 2.5 eV on Fe)", "before_relaxation": {"source": "a guess, made by putting other elements into another crystal's structure, and relaxing or resizing it with learned potentials", "space_group": "Cmcm", "cell": {"a": 11.066, "b": 7.317, "c": 7.599}, "sites": [["La", "4a", 0, 0, 0], ["La", "8g", 0.2147, 0.3279, 0.25], ["Fe", "4b", 0, 0.5, 0], ["O", "4c", 0, 0.4263, 0.25], ["O", "8g", 0.13, 0.0355, 0.25], ["O", "16h", 0.1194, 0.3264, 0.54]]}}, "values": {"formation_energy_eV_per_atom": -2.962, "energy_above_hull_meV_per_atom": 99, "band_gap_eV": 0.0, "states_at_fermi_level_per_eV_per_atom": 0.21, "unenhanced_sommerfeld_coefficient_mJ_per_K2_per_mol_of_atoms": 0.5, "density_g_per_cm3": 6.28, "volume_Å3_per_atom": 14.06, "magnetic_order": "ferromagnetic", "kind_of_order_is_decided_in_this_method": false, "net_moment_μB_per_formula_unit": 3.15, "dimensions_of_bonding": 3, "is_polar": false, "nearest_neighbours_Å": {"Fe–O": 1.88, "La–O": 2.3}, "neighbours": {"La1": "8 O (4 at 2.41 and 4 at 2.73 Å) [distorted LaO₈ cube; 2 more O at 3.62 Å]", "La2": "7 O at 2.30 to 2.70 Å [distorted LaO₇ pentagonal bipyramid; 2 more O at 3.16 Å]", "Fe": "6 O (4 at 1.88 and 2 at 1.97 Å) [FeO₆ octahedron]", "O1": "2 Fe at 1.97 Å (147° apart) and 2 La at 2.50 Å", "O2": "4 La (1 at 2.30, 1 at 2.34 and 2 at 2.41 Å)", "O3": "1 Fe at 1.88 Å and 3 La (1 at 2.44, 1 at 2.70 and 1 at 2.73 Å)"}, "shortest_distances_of_other_pairs_Å": {"La–Fe": 3.3, "La–La": 3.73, "Fe–Fe": 3.79}, "lowest_mixture_of_other_formulas": [{"formula": "La2O2(O2)", "space_group": "C2/m", "share_of_atoms": 0.545, "formation_energy_eV_per_atom": -3.24, "structure_is_by_analogy": true}, {"formula": "LaFeO3", "space_group": "Pnma", "share_of_atoms": 0.455, "formation_energy_eV_per_atom": -2.848, "structure_is_from": "the Materials Project"}], "energy_above_that_mixture_meV_per_atom": 99}, "notes_on_the_results": {"notes": ["Through its 8 O, La1 shares edges with 10 La and 2 Fe. Through its 7 O, La2 shares edges with 6 La and 2 Fe, and corners with 3 La and 2 Fe. Through its 6 O, Fe shares edges with 6 La, and corners with 4 La and 2 Fe (Fe–O–Fe 147°).", "The relaxed crystal is itself among the listed phases, one built by analogy with a form of La₃RuO₇.", "The magnetic order is undecided, since the lowest states are too close to rank with confidence.", "Occupations of the d shells' natural orbitals, out of 1 for each spin, with U = 2.5 eV on Fe: Fe, majority 1.00, 0.99 × 2, 0.79, 0.71 and minority 0.42, 0.35, 0.22, 0.19, 0.18.", "The electrons with a U may settle in several states, and this is the lowest that a search found in this cell.", "The crystal comes out as a metal with its U, which suits insulators: a U favours moments, and an order of charges or orbitals that would open a gap can be missed."]}, "run_times": {"relaxation_and_ground_state": ["The learned potential PET-OMat, first guess at the structure, which DFT may not use (22 atoms): 12 s on 4 vCPUs (Intel Xeon).", "r²SCAN+U single point, 14 runs (22 atoms): from 11 s (16 k-points, spin-polarised, light settings) to 47 s (90 k-points, light settings) on 4 vCPUs (AMD EPYC), summing to 6.4 min.", "r²SCAN+U single point, 22 runs (spin-polarised): from 13 s (22 atoms, 90 k-points, light settings) to 2.9 min (44 atoms, 192 k-points) on 16 vCPUs (AMD EPYC), summing to 14 min.", "r²SCAN+U search for the lowest filling of the orbitals, 2 runs (22 atoms, 8 k-points, spin-polarised, light settings): 16 to 25 s each on 4 vCPUs (AMD EPYC).", "r²SCAN+U relaxation, 2 runs (spin-polarised): 37 s (22 atoms, 128 k-points, 6 steps) and 1.9 min (44 atoms, 75 k-points, 5 steps) on 16 vCPUs (AMD EPYC).", "r²SCAN+U single point with band energies, 2 runs (22 atoms, 384 k-points, spin-polarised): 33 s (bands at 14 k-points) and 70 s (bands at 140 k-points) on 16 vCPUs (AMD EPYC).", "Together these used 5.3 vCPU-hours."]}}